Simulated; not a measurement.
{"reaction": "P(OMe)3 + NH3 → P(NH2)(OMe)2 + MeOH", "what": "Exchange of OMe in trimethoxyphosphine with NH3, in the gas", "ligands": {"OMe": "methoxo", "NH2": "amido"}, "about": "Each species is calculated as one uncharged molecule in vacuum, in its lowest form found, whatever its form in a real solid, liquid or vapour. Molecules are chosen to fill series, and some have never been made.", "series": ["Exchange of OMe in M(OMe)3 with NH3, in the gas", "Exchange of X in PX3 with NH3, in the gas"], "method": {"program": "The DFT code, in Gaussian basis sets, with all electrons and scalar relativity (X2C).", "structures": "Shapes, conformers and spins were searched with the learned potential OrbMol-v2. The lowest few of each spin were then relaxed in PBE0-D3(BJ), which also gave the harmonic vibrations. That used x2c-TZVPPall on C and H, and the energies' basis on other atoms.", "energies": "Single points on those structures, each with a search for lower electronic states, in x2c-TZVPPall (quadruple zeta from K on) with added diffuse functions, and with no counterpoise correction. Open shells are unrestricted, and so is a singlet where that lowers it. Each species has the spin that is lowest in ωB97M-V, which is the main method. ωB97M(2) is a double hybrid.", "CCSD(T)": "On restricted Hartree–Fock orbitals, in x2c-TZVPPall, plus MP2's change on going to x2c-QZVPPall with added diffuse functions. Hf to Hg instead have cc-pwCVTZ-PP and cc-pwCVQZ-PP, with core potentials. The valence is correlated, with any shells just under it, and the rest is frozen. It isn't extrapolated to a complete basis.", "thermal_terms": "An ideal gas at 1 bar, of rigid rotors with PBE0-D3(BJ)'s unscaled harmonic vibrations. The entropy of modes under about 100 cm⁻¹ is damped by Grimme's formula. Only one conformer counts, so entropies and free energies of floppy molecules are rough. All the methods share these terms, and the spin–orbit shift.", "charges_and_bond_orders": "Intrinsic charges and spin populations come from the DFT code's own form of intrinsic atomic orbitals, and bond orders are Wiberg–Mayer indices in similar orbitals.", "spin_orbit_coupling": "Only degenerate radicals' first-order lowering is counted, from their PBE0 orbitals, or for a free atom from the DFT code's built-in PBE atom."}, "check_against_measurements": "This reaction counts as unchecked, as the check had too few cases like it. On 30 measured exchange enthalpies (nearly all the mean, per ligand, of replacing all of a centre's halides, methyls or hydrides with HF or water), ωB97M-V is off by a mean of 5 kJ/mol (11%), and passes the marks that were set beforehand.", "check_of_the_search": "Of 139 random reactions that were searched again, with 2.5 times the effort and other random starts, 0 of 263 species and 2 of 32 saddles came out over 4 kJ/mol lower. The largest fall in a barrier was 41 kJ/mol (13%). The reaction enthalpies moved by a mean of 0.1 kJ/mol (0.04%). That leaves out 1 whose repeat hadn't ended.", "products_less_reactants": {"enthalpy_at_298_K_kJ_per_mol": {"ωB97M-V": 36.6, "PBE0-D3(BJ)": 32.3, "r²SCAN-D4": 38.2, "ωB97M(2)": 38.3, "CCSD(T)": 38.6}, "agreement": "The 5 values agree on its sign. They span 6 kJ/mol, or 17% of ωB97M-V's.", "its_parts_kJ_per_mol": {"ωB97M-V electronic energy": 37.2, "spin–orbit shift": 0.0, "PBE0-D3(BJ) zero-point energy": 1.6, "heating to 298 K": -2.2}, "PBE0-D3(BJ)_entropy_at_298_K_J_per_mol_K": 15, "ωB97M-V_Gibbs_energy_at_1_bar_kJ_per_mol": {"298 K": 32, "500 K": 28, "700 K": 22}, "D3(BJ)_dispersion's_part_of_PBE0's_value_kJ_per_mol": 0.9}, "barrier": {"path": "One step, in the reactant's spin, in which one molecule of the co-reactant binds to the centre, and passes a hydrogen to the leaving ligand's donor atom. No other mechanism was searched, and one may be faster. Any complex of the two reactants isn't calculated here. Where a Lewis acid meets a base such as NH3 or H2O, the barrier from their complex can be higher by 100 kJ/mol or more.", "search": "It's the lowest found in 32 tries with the learned potential OrbMol-v2, refined in PBE0-D3(BJ). Only the potential's own saddle, which lies close by, was followed downhill to both sides. ", "check_against_measurements": "This kind of step is unchecked, as the check had no such case. A check on 9 measured activation energies (of β-hydride elimination from alkyls of B, Al and Ga, and of the decay of SiH4, Si2H6 and GeH4) missed its marks, as only 5 gave a saddle in PBE0. With ωB97M-V added for such saddles, 9 of the same cases give one, and ωB97M-V is off by a mean of 10 kJ/mol (6.3%), and most on Si2H6, whose saddle lies under its products. Its changes between like molecules are 83% off, and too few are clear for a verdict.", "from_the_separate_reactants_to_the_saddle_without_tunnelling": {"enthalpy_at_298_K_kJ_per_mol": {"ωB97M-V": 193.3, "PBE0-D3(BJ)": 181.1, "r²SCAN-D4": 176.1, "ωB97M(2)": 196.8, "CCSD(T)": 198.7}, "agreement": "The 5 values agree on its sign. They span 23 kJ/mol, or 12% of ωB97M-V's.", "its_parts_kJ_per_mol": {"ωB97M-V electronic energy": 197.5, "spin–orbit shift": 0.0, "PBE0-D3(BJ) zero-point energy": 1.7, "heating to 298 K": -5.9}, "PBE0-D3(BJ)_entropy_at_298_K_J_per_mol_K": -167, "ωB97M-V_Gibbs_energy_at_1_bar_kJ_per_mol": {"298 K": 243, "500 K": 276, "700 K": 308}, "D3(BJ)_dispersion's_part_of_PBE0's_value_kJ_per_mol": -11.2}, "saddle_in_PBE0-D3(BJ)": {"imaginary_wavenumber_cm⁻¹": 360, "breaking": [{"bond": "N–H", "length_Å": 1.472, "order": 0.29}, {"bond": "P–O", "length_Å": 2.053, "order": 0.38}], "forming": [{"bond": "O–H", "length_Å": 1.058, "order": 0.55}, {"bond": "P–N", "length_Å": 1.936, "order": 0.62}], "moving_hydrogen's_intrinsic_charge_e": 0.37, "centre's_intrinsic_charge_e": 1.14, "atoms_Å": "P 0.000 0.000 0.000; C -2.143 1.481 0.712; O -1.599 0.300 0.145; H -3.190 1.261 0.918; H -2.072 2.318 0.018; H -1.637 1.753 1.639; C -0.210 1.115 -2.781; O 0.438 0.127 -2.001; H 0.016 2.092 -2.356; H -1.294 0.973 -2.780; H 0.164 1.063 -3.805; C 1.704 1.992 0.024; O 0.336 1.676 0.008; H 2.298 1.174 0.453; H 1.851 2.887 0.632; H 2.077 2.185 -0.987; N -0.593 -1.621 -0.877; H -0.046 -0.813 -1.979; H -0.076 -2.412 -0.516; H -1.585 -1.797 -0.786"}}, "rates": {"method": "Transition-state theory for this one path, with no tunnelling or recrossing, for a free precursor molecule in 100 Pa of the co-reactant. It's capped where the step or its reverse would outrun the collisions of hard spheres 5 Å across. Where the two bind by over about 90 kJ/mol, most of the precursor can be held as their complex, and reacts more slowly than this. It's the forward rate alone, in the high-pressure limit, so a small molecule at a reactor's pressure can be far slower, and a surface far faster. The rates aren't checked against measurements, and an error of 10 kJ/mol changes one 8-fold at 300 °C. The methods share their entropies, whose error can be tenfold too, and isn't in the spread.", "200 °C": {"log10_of_the_rate_per_s": {"ωB97M-V": -20.0, "PBE0-D3(BJ)": -18.7, "r²SCAN-D4": -18.1, "ωB97M(2)": -20.4, "CCSD(T)": -20.6}, "spread_across_methods_in_powers_of_ten": 2.5, "in_ωB97M-V": {"set_by": "the saddle", "ΔH_kJ_per_mol": 194, "log10_of_the_prefactor_of_exp(−ΔH/RT)_per_s": 1.4}}, "300 °C": {"log10_of_the_rate_per_s": {"ωB97M-V": -16.2, "PBE0-D3(BJ)": -15.1, "r²SCAN-D4": -14.6, "ωB97M(2)": -16.5, "CCSD(T)": -16.7}, "spread_across_methods_in_powers_of_ten": 2.1, "in_ωB97M-V": {"set_by": "the saddle", "ΔH_kJ_per_mol": 194, "log10_of_the_prefactor_of_exp(−ΔH/RT)_per_s": 1.5}}, "400 °C": {"log10_of_the_rate_per_s": {"ωB97M-V": -13.5, "PBE0-D3(BJ)": -12.5, "r²SCAN-D4": -12.1, "ωB97M(2)": -13.7, "CCSD(T)": -13.9}, "spread_across_methods_in_powers_of_ten": 1.8, "in_ωB97M-V": {"set_by": "the saddle", "ΔH_kJ_per_mol": 195, "log10_of_the_prefactor_of_exp(−ΔH/RT)_per_s": 1.7}}}, "species": [{"species": "P(OMe)3", "name": "trimethoxyphosphine", "formula": "C3H9O3P", "spin": "singlet", "starts_relaxed": {"by the learned potential": 32, "by DFT, until clearly higher": 2}, "in_PBE0-D3(BJ)": {"bonds_to_the_centre": [{"ligand": "OMe", "count": 1, "distances_Å": {"P–O": 1.628}, "bond_order": 0.81, "relaxed_force_constant_N_per_m": 430, "ligand's_intrinsic_charge_e": -0.42}, {"ligand": "OMe", "count": 1, "distances_Å": {"P–O": 1.608}, "bond_order": 0.87, "relaxed_force_constant_N_per_m": 458, "ligand's_intrinsic_charge_e": -0.4}, {"ligand": "OMe", "count": 1, "distances_Å": {"P–O": 1.643}, "bond_order": 0.79, "relaxed_force_constant_N_per_m": 392, "ligand's_intrinsic_charge_e": -0.43}], "angles_degrees": {"O–P–O": [96, 98, 103]}, "centre's_charge_e": {"intrinsic": 1.25, "Bader": 2.3}, "dipole_moment_D": 1.55, "highest_filled_level_eV": -6.97, "orbital_gap_eV": 6.83, "zero_point_energy_kJ_per_mol": 338.4, "entropy_at_298_K_J_per_mol_K": 412, "strongest_harmonic_infrared_bands_[cm⁻¹,km/mol]": [[746, 156], [778, 125], [1081, 302], [1094, 295], [3026, 112]], "atoms_Å": "P 0.000 0.000 0.000; C -2.165 0.861 1.159; O -1.563 0.453 -0.055; H -3.244 0.828 1.016; H -1.863 1.879 1.416; H -1.895 0.192 1.983; C -0.237 0.546 -2.594; O 0.204 -0.330 -1.561; H 0.044 1.577 -2.376; H -1.319 0.483 -2.706; H 0.248 0.220 -3.513; C 1.998 1.616 0.467; O 0.620 1.513 0.155; H 2.330 0.784 1.096; H 2.150 2.550 1.007; H 2.601 1.628 -0.444"}}, {"species": "NH3", "name": "ammonia", "formula": "H3N", "smiles": "N", "spin": "singlet"}, {"species": "P(NH2)(OMe)2", "name": "aminodimethoxyphosphine", "formula": "C2H8NO2P", "spin": "singlet", "starts_relaxed": {"by the learned potential": 32, "by DFT, until clearly higher": 3}, "in_PBE0-D3(BJ)": {"bonds_to_the_centre": [{"ligand": "NH2", "count": 1, "distances_Å": {"P–N": 1.684}, "bond_order": 0.97, "relaxed_force_constant_N_per_m": 351, "ligand's_intrinsic_charge_e": -0.3}, {"ligand": "OMe", "count": 1, "distances_Å": {"P–O": 1.628}, "bond_order": 0.83, "relaxed_force_constant_N_per_m": 406, "ligand's_intrinsic_charge_e": -0.42}, {"ligand": "OMe", "count": 1, "distances_Å": {"P–O": 1.651}, "bond_order": 0.78, "relaxed_force_constant_N_per_m": 386, "ligand's_intrinsic_charge_e": -0.43}], "angles_degrees": {"N–P–O": [95, 104], "O–P–O": [101]}, "centre's_charge_e": {"intrinsic": 1.15, "Bader": 2.24}, "dipole_moment_D": 1.78, "highest_filled_level_eV": -6.86, "orbital_gap_eV": 6.67, "zero_point_energy_kJ_per_mol": 295.5, "entropy_at_298_K_J_per_mol_K": 381, "strongest_harmonic_infrared_bands_[cm⁻¹,km/mol]": [[457, 96], [742, 125], [845, 98], [1086, 232], [1112, 174]], "atoms_Å": "P 0.000 0.000 0.000; N 1.467 0.035 -0.826; H 1.650 -0.695 -1.499; H 1.738 0.942 -1.166; C 1.105 -2.054 1.293; O 0.322 -0.874 1.335; H 1.133 -2.460 2.303; H 0.668 -2.796 0.619; H 2.122 -1.827 0.965; C -1.978 -1.595 -0.591; O -0.690 -1.146 -0.967; H -2.645 -0.753 -0.376; H -2.383 -2.164 -1.426; H -1.932 -2.237 0.293"}}, {"species": "MeOH", "name": "methanol", "formula": "CH4O", "smiles": "CO", "spin": "singlet"}], "run_times": ["search over shapes, conformers and spins, with the learned potential OrbMol-v2, 4 runs (4 to 16 atoms): 11 to 50 s each on 4 vCPUs (AMD EPYC).", "PBE0-D3(BJ) relaxations and vibrations, in the DFT code (16 atoms): 47 s on 8 vCPUs (AMD EPYC).", "single points in four functionals, with PBE0's charges and bond orders, in the DFT code, 2 runs (16 to 20 atoms): 37 to 99 s each on 8 vCPUs (AMD EPYC).", "PBE0-D3(BJ) relaxations and vibrations, in the DFT code, 3 runs (4 to 14 atoms): 7 to 135 s each on 4 vCPUs (AMD EPYC).", "single points in four functionals, with PBE0's charges and bond orders, in the DFT code, 3 runs (4 to 14 atoms): 15 to 86 s each on 4 vCPUs (AMD EPYC).", "CCSD(T) in a triple-zeta basis, and MP2 in a quadruple-zeta one, in the DFT code, 3 runs (14 to 20 atoms): 63 to 367 s each on 16 vCPUs (AMD EPYC).", "CCSD(T) in a triple-zeta basis, and MP2 in a quadruple-zeta one, in the DFT code, 2 runs (4 to 6 atoms): 3 to 5 s each on 4 vCPUs (AMD EPYC).", "search for the saddle point, with the learned potential OrbMol-v2 (20 atoms): 380 s on 4 vCPUs (AMD EPYC).", "PBE0-D3(BJ) saddle search and vibrations, in the DFT code (20 atoms): 114 s on 8 vCPUs (AMD EPYC)."]}